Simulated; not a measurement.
{"formula": "RhSbS", "space_group": "P2_13", "property": "electronic permittivity and Born charges", "method": {"name": "HSE06 perturbation theory, with the ions held, on the structure from r²SCAN", "program": "our DFT code", "known_error": "In our tests of HSE06 on 19 crystals without moments, the electronic permittivity was typically 2% from the measured one, and at worst 35% too low."}, "notes": ["Those differ slightly, which adds to the error of any difference between the runs, and can by itself fail a check.", "The indices and the reflectance, at normal incidence, hold well below the gap and above the vibrations, and the polarisability is by Clausius and Mossotti's relation.", "Tensors have x along a and y in the plane of a and b, and a Born tensor is that of the atom at its site's listed position, with a row for each direction of the field.", "The structure's stability wasn't tested in HSE06.", "The values leave out spin–orbit coupling."], "caution": "Some of these results are doubtful; see the notes after them.", "structure": {"cell": {"a": 6.07}, "sites": [["Rh", "4a", 0.261, 0.261, 0.261], ["Sb", "4a", 0.6296, 0.6296, 0.6296], ["S", "4a", 0.8674, 0.8674, 0.8674]], "relaxed_in": "r²SCAN", "starting_structure": "a calculated one from the Materials Project"}, "values": {"electronic_permittivity": 15.6, "refractive_index": 3.95, "principal_refractive_indices": [3.953, 3.953, 3.953], "birefringence": 0.0, "reflectance_below_the_gap": 0.355, "electronic_polarisability_Å3_per_formula_unit": 11.1, "electronic_permittivity_tensor": [[15.6, 0, 0], [0, 15.6, 0], [0, 0, 15.6]], "born_charges_e": [{"site": "Rh", "mean": -2.72, "tensor": [[-2.72, -0.64, -0.84], [-0.84, -2.72, -0.64], [-0.64, -0.84, -2.72]]}, {"site": "Sb", "mean": 3.51, "tensor": [[3.51, 0.42, 0.17], [0.17, 3.51, 0.42], [0.42, 0.17, 3.51]]}, {"site": "S", "mean": -0.79, "tensor": [[-0.79, -0.2, 0.79], [0.79, -0.79, -0.2], [-0.2, 0.79, -0.79]]}]}, "ground_state": {"method": "r²SCAN", "program": "our DFT code", "energy_above_hull_meV_per_atom": 0, "magnetic_order": "none"}, "notes_on_the_results": {"notes": ["Where the gap without exact exchange is narrow or closed, as it is here, HSE06's electronic permittivity can be far off.", "The remaining notes are on the crystal's structure and ground state.", "Only estimates put some other structures of this formula higher, so one may still be lower. They rest partly on a stored DFT result in VASP's r²SCAN+D3, shifted by a fit to the scale of our DFT code's r²SCAN, and partly on a structure that a learned potential relaxed, and DFT didn't.", "Without spin–orbit coupling, a narrow gap in r²SCAN of a compound of Sb, Te, Hg or Tl can be too wide as well as too narrow."]}, "run_times": {"this_property": ["Our DFT code, HSE06 single point (12 atoms, 32 k-points): 19 s on 16 vCPUs (AMD EPYC).", "Our DFT code, HSE06 DFPT permittivity and Born charges with their ground state (12 atoms, 32 k-points): 4.3 min on 16 vCPUs (AMD EPYC).", "Our DFT code, HSE06 DFPT permittivity and Born charges with their ground state (12 atoms, 128 k-points, 360-point k-mesh for the field's response in a reduced basis, 2×2×2 k-mesh for the exact exchange in that response): 29 min on 32 vCPUs (Intel Xeon).", "Our DFT code, r²SCAN DFPT permittivity and Born charges with their ground state (12 atoms, 32 k-points): 80 s on 4 vCPUs (AMD EPYC).", "Our DFT code, r²SCAN DFPT permittivity and Born charges with their ground state (12 atoms, 5×5×5 k-mesh, 5×5×5 k-mesh for the density and further k-points of its own for the field's response): 14 s on 16 vCPUs (AMD EPYC).", "Together these used 17 vCPU-hours."]}}